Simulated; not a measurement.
{"material": "amorphous SiO₂/largely crystalline HfO₂ with an oxide layer of 50% Li and 50% Mg", "family": "dipole layers between amorphous silica and largely crystalline hafnia", "design": {"dopant": "Li", "codopant": "Mg", "share": 50}, "added_cations_1e14_per_cm2": {"Li": 3.63, "Mg": 3.63}, "method": "Learned potentials made this structure. NEP89 quenched the two films, and PET-MAD relaxed them, and then, with every mass set to 25 u, melted the middle of the stack at 5000 K, held it at 3200 K for 4.5 ps, cooled it to 1400 K in 9 ps and then to 100 K, and relaxed it. r²SCAN at 500 eV (PAW, Γ point, dipole correction) then relaxed it for up to 12 steps, towards 0.12 eV/Å. Atoms tagged 0 stayed where the potentials put them, and those tagged 2 moved as one body. The undoped stacks' and crystalline oxides' values were calculated beforehand in the DFT code, with the same PAW files. A threshold shift is the vacuum step of a blank, which is the same stack with a layer of HfO₂, less this stack's.", "check_against_measurements": "This method missed its check: for six elements, differences between mean shifts were 0.32 V off, where 0.25 was allowed and predicting no change gives 0.44. That supports a large change's direction, and not its size. The other quantities are unchecked. No measured shift was compared for Li.", "limits": "There is no silicon channel, gate metal or fixed charge, and the layer was put at the interface by hand. The potentials have no explicit long-range electrostatics. PET-MAD's energies favour large dipoles more than r²SCAN's do, so it probably exaggerates differences between layers. The slab's free faces can set its gap. The melt's height is fixed by an assumed volume for each oxide, which the added thickness mostly repeats.", "note": "This is one small glass. Its step scatters from glass to glass by 0.6 to 1.2 V, depending on the layer, so only the mean of many is a prediction. A state's shares are as the DFT code divides it among the atoms, and another division would give other shares.", "zero_of_the_shifts": "The blank only adds HfO₂ to HfO₂, which should shift nothing, yet its vacuum step lies 0.26 ± 0.05 V from that of the stack with no layer, for an unknown cause. So the zero of these shifts is unsure by about that much, and those from the blank were mostly more negative than the measured ones.", "threshold_shift_of_all_cells_V": {"mean": -0.678, "standard_error": 0.085, "cells": 128, "mean_from_the_stack_with_no_layer": -0.414}, "r2SCAN": {"vacuum_step_hafnia_less_silica_eV": -1.948, "slab_gap_eV": 3.076, "highest_filled_state_shares": {"O": 0.94, "Si": 0.04, "Hf": 0.0, "Mg": 0.0, "Li": 0.02}, "lowest_empty_state_shares": {"O": 0.4, "Si": 0.0, "Hf": 0.59, "Mg": 0.0, "Li": 0.0}, "threshold_shift_V": 0.004, "largest_force_left_eV_per_angstrom": 0.046, "dopants": {"Li": {"effective_coordination_number": 3.33, "oxygen_bond_angstrom": 1.952, "share_of_its_oxygens_on_Si": 0.79, "share_of_its_oxygens_on_Hf": 0.36}, "Mg": {"effective_coordination_number": 4.16, "oxygen_bond_angstrom": 2.002, "share_of_its_oxygens_on_Si": 0.86, "share_of_its_oxygens_on_Hf": 0.29}}, "Si_O_Si_bridges": 41, "oxygens_on_one_Si": 15, "O_O_bonds": 0}, "structure_from_the_learned_potentials": {"cell_angstrom": [10.5, 10.5, 28.0], "elements": "O O O O O Si Si O Si Si Si Si O O O O O O Si O O O Si O Si Si O Si Si O O O O O O Si O O O O Si O O O O Si Si Si O O O Si Si Si O O O O O O O Si O O O Si O O Si Si O O Hf Hf O Hf Hf O Hf O O O O O Hf O O O O Hf O O Hf Hf Hf Hf Hf O Hf O O Hf Hf O O O O O O O O Hf O O Hf O Hf O O O O O Hf O O Hf O O O O O Hf O O O O Hf O Hf O O O Hf O Mg Li Mg Mg Li O O Li Li O O Mg O O", "tags": "11100010101011010011110001001100010111001110101101010011110111000111000021212112221112111112212111112221211122222222222121111112212221112112122211111111111111", "positions_angstrom": [[6.96, 0.638, 9.395], [0.895, 8.074, 9.514], [7.66, 10.34, 13.061], [3.056, 2.138, 5.448], [9.836, 2.84, 7.74], [6.588, 8.017, 8.697], [9.673, 5.759, 12.444], [6.633, 6.939, 7.493], [2.562, 8.114, 9.642], [5.746, 5.693, 7.005], [5.097, 3.108, 14.793], [9.728, 3.36, 6.186], [8.967, 10.339, 10.779], [0.863, 3.131, 14.406], [7.892, 8.933, 8.542], [2.668, 3.607, 9.818], [4.562, 0.267, 6.615], [6.863, 2.815, 7.68], [6.874, 6.922, 11.759], [0.954, 3.39, 11.825], [3.556, 2.724, 14.146], [6.616, 7.344, 10.196], [1.737, 2.535, 6.281], [1.404, 1.349, 7.357], [3.181, 6.99, 6.86], [0.828, 6.479, 9.994], [0.522, 5.616, 8.689], [4.098, 9.515, 7.481], [8.595, 0.728, 12.096], [9.526, 8.275, 14.648], [2.936, 9.624, 8.633], [5.341, 8.984, 8.37], [10.031, 4.957, 6.311], [2.53, 1.373, 11.306], [1.696, 6.51, 6.459], [1.773, 2.601, 10.604], [3.108, 8.822, 11.072], [3.66, 7.403, 13.502], [3.284, 7.019, 8.495], [5.412, 4.876, 8.366], [2.241, 2.699, 15.197], [0.527, 1.827, 9.81], [6.195, 5.496, 12.177], [1.871, 3.975, 7.05], [9.23, 4.18, 12.873], [6.883, 3.196, 6.086], [0.479, 7.643, 14.304], [10.495, 3.012, 13.023], [3.531, 8.483, 6.359], [9.747, 1.568, 12.873], [0.426, 2.668, 5.325], [2.903, 8.589, 12.735], [5.512, 3.273, 8.48], [0.095, 1.511, 8.313], [10.255, 5.826, 10.972], [8.398, 6.719, 12.288], [2.326, 6.535, 10.604], [0.19, 6.2, 13.577], [6.562, 4.777, 5.956], [5.265, 0.688, 11.504], [7.619, 1.988, 11.506], [8.365, 10.304, 9.245], [9.449, 0.382, 8.215], [4.343, 6.039, 6.28], [8.344, 2.953, 5.478], [6.314, 1.483, 10.603], [5.664, 2.855, 10.034], [3.657, 9.931, 13.316], [0.892, 5.282, 7.151], [4.426, 1.811, 6.238], [4.299, 2.592, 7.662], [5.72, 2.302, 5.39], [7.296, 1.847, 22.245], [8.917, 0.34, 17.292], [2.043, 0.704, 22.664], [0.254, 8.321, 18.564], [3.796, 1.854, 22.244], [9.368, 2.212, 17.713], [7.659, 8.97, 14.85], [2.04, 5.957, 22.672], [0.293, 3.107, 20.666], [9.043, 8.397, 22.613], [5.523, 9.444, 18.906], [1.338, 7.235, 15.618], [3.596, 3.079, 18.483], [5.548, 0.703, 22.667], [3.917, 6.356, 17.068], [1.327, 8.558, 13.231], [1.675, 1.946, 18.413], [7.424, 3.201, 18.401], [0.308, 9.879, 17.224], [0.291, 5.632, 20.857], [3.791, 7.107, 22.242], [2.203, 0.282, 17.458], [9.044, 9.765, 21.135], [5.888, 5.784, 16.664], [7.452, 8.13, 18.626], [5.437, 3.914, 18.82], [0.241, 3.474, 18.482], [3.788, 9.331, 16.903], [9.041, 5.955, 22.675], [0.293, 1.85, 22.245], [5.545, 9.768, 21.139], [5.385, 2.132, 16.04], [5.543, 5.959, 22.671], [2.167, 9.485, 19.055], [7.362, 9.237, 16.954], [2.138, 4.424, 18.992], [7.296, 0.382, 20.847], [5.543, 3.146, 22.619], [9.044, 3.142, 22.627], [2.042, 9.771, 21.136], [2.04, 8.398, 22.608], [0.292, 8.358, 20.655], [7.294, 7.104, 22.244], [0.292, 0.385, 20.849], [9.043, 4.514, 21.152], [7.303, 3.105, 20.666], [5.54, 8.4, 22.614], [8.49, 0.299, 15.415], [3.794, 8.359, 20.656], [2.748, 3.707, 16.414], [1.931, 5.788, 16.843], [1.874, 7.111, 18.369], [5.88, 6.92, 18.408], [5.554, 0.203, 17.014], [0.302, 4.745, 17.022], [7.298, 8.354, 20.657], [3.792, 5.632, 20.859], [4.037, 1.182, 18.022], [3.797, 0.385, 20.851], [5.543, 4.52, 21.149], [2.045, 3.145, 22.619], [6.494, 7.139, 15.371], [8.983, 4.295, 19.131], [7.063, 1.22, 17.936], [0.292, 7.106, 22.241], [9.157, 7.203, 18.243], [3.917, 8.013, 18.457], [9.042, 0.698, 22.665], [8.995, 9.651, 19.058], [7.295, 5.631, 20.858], [2.04, 4.518, 21.148], [3.795, 3.107, 20.662], [5.249, 6.399, 13.77], [4.074, 8.931, 15.002], [3.702, 1.298, 12.722], [7.17, 3.792, 12.47], [7.043, 1.241, 14.58], [6.127, 2.698, 13.632], [2.102, 1.178, 15.661], [3.329, 0.106, 10.281], [3.358, 5.227, 9.701], [5.825, 10.053, 15.007], [6.304, 8.03, 12.797], [5.643, 9.843, 12.892], [5.095, 4.729, 15.022], [7.271, 4.42, 16.9]]}, "structure_after_r2SCAN": {"cell_angstrom": [10.5, 10.5, 28.0], "elements": "O O O O O Si Si O Si Si Si Si O O O O O O Si O O O Si O Si Si O Si Si O O O O O O Si O O O O Si O O O O Si Si Si O O O Si Si Si O O O O O O O Si O O O Si O O Si Si O O Hf Hf O Hf Hf O Hf O O O O O Hf O O O O Hf O O Hf Hf Hf Hf Hf O Hf O O Hf Hf O O O O O O O O Hf O O Hf O Hf O O O O O Hf O O Hf O O O O O Hf O O O O Hf O Hf O O O Hf O Mg Li Mg Mg Li O O Li Li O O Mg O O", "tags": "11100010101011010011110001001100010111001110101101010011110111000111000021212112221112111112212111112221211122222222222121111112212221112112122211111111111111", "positions_angstrom": [[6.941, 0.645, 9.374], [0.87, 8.103, 9.44], [7.548, 10.382, 12.993], [3.056, 2.138, 5.448], [9.836, 2.84, 7.74], [6.588, 8.017, 8.697], [9.572, 5.844, 12.408], [6.633, 6.939, 7.493], [2.531, 8.14, 9.612], [5.746, 5.693, 7.005], [4.93, 3.261, 14.684], [9.728, 3.36, 6.186], [8.944, 10.361, 10.772], [0.706, 3.289, 14.335], [7.892, 8.933, 8.542], [2.645, 3.653, 9.811], [4.562, 0.267, 6.615], [6.863, 2.815, 7.68], [6.769, 6.974, 11.754], [0.852, 3.468, 11.757], [3.391, 2.901, 14.055], [6.565, 7.37, 10.19], [1.737, 2.535, 6.281], [1.404, 1.349, 7.357], [3.181, 6.99, 6.86], [0.788, 6.531, 9.965], [0.522, 5.616, 8.689], [4.098, 9.515, 7.481], [8.536, 0.76, 12.071], [9.36, 8.415, 14.564], [2.936, 9.624, 8.633], [5.341, 8.984, 8.37], [10.031, 4.957, 6.311], [2.471, 1.45, 11.314], [1.696, 6.51, 6.459], [1.725, 2.663, 10.588], [3.02, 8.876, 11.049], [3.507, 7.524, 13.502], [3.284, 7.019, 8.495], [5.412, 4.876, 8.366], [2.088, 2.872, 15.105], [0.509, 1.844, 9.805], [6.059, 5.566, 12.145], [1.871, 3.975, 7.05], [9.117, 4.254, 12.772], [6.883, 3.196, 6.086], [0.313, 7.774, 14.244], [10.377, 3.097, 12.942], [3.531, 8.483, 6.359], [9.678, 1.626, 12.837], [0.426, 2.668, 5.325], [2.755, 8.693, 12.7], [5.512, 3.273, 8.48], [0.095, 1.511, 8.313], [10.167, 5.972, 10.948], [8.282, 6.779, 12.287], [2.273, 6.579, 10.598], [0.056, 6.299, 13.567], [6.562, 4.777, 5.956], [5.18, 0.703, 11.428], [7.556, 2.007, 11.487], [8.352, 10.314, 9.233], [9.449, 0.382, 8.215], [4.343, 6.039, 6.28], [8.344, 2.953, 5.478], [6.271, 1.483, 10.572], [5.657, 2.884, 10.036], [3.509, 10.039, 13.265], [0.892, 5.282, 7.151], [4.426, 1.811, 6.238], [4.299, 2.592, 7.662], [5.72, 2.302, 5.39], [7.086, 2.042, 22.134], [8.722, 0.534, 17.186], [1.833, 0.898, 22.553], [0.058, 8.525, 18.45], [3.585, 2.048, 22.133], [9.16, 2.406, 17.607], [7.497, 9.089, 14.78], [1.83, 6.152, 22.561], [0.082, 3.302, 20.554], [8.833, 8.591, 22.502], [5.321, 9.631, 18.809], [1.146, 7.437, 15.591], [3.394, 3.264, 18.374], [5.337, 0.898, 22.556], [3.722, 6.529, 16.987], [1.17, 8.658, 13.155], [1.48, 2.141, 18.306], [7.236, 3.368, 18.298], [0.114, 10.085, 17.124], [0.08, 5.827, 20.746], [3.58, 7.302, 22.131], [2.014, 0.476, 17.358], [8.833, 9.959, 21.024], [5.696, 5.926, 16.61], [7.258, 8.318, 18.521], [5.232, 4.124, 18.696], [0.028, 3.666, 18.364], [3.597, 9.51, 16.808], [8.83, 6.15, 22.564], [0.082, 2.045, 22.134], [5.334, 9.963, 21.028], [5.212, 2.275, 15.922], [5.332, 6.154, 22.56], [1.958, 9.682, 18.952], [7.173, 9.427, 16.862], [1.929, 4.627, 18.873], [7.085, 0.576, 20.736], [5.332, 3.34, 22.508], [8.834, 3.336, 22.516], [1.832, 9.965, 21.024], [1.829, 8.593, 22.497], [0.082, 8.553, 20.544], [7.083, 7.299, 22.133], [0.082, 0.58, 20.738], [8.832, 4.709, 21.041], [7.092, 3.299, 20.555], [5.329, 8.594, 22.503], [8.303, 0.472, 15.32], [3.583, 8.554, 20.544], [2.584, 3.882, 16.324], [1.742, 5.965, 16.791], [1.672, 7.3, 18.296], [5.691, 7.105, 18.322], [5.366, 0.375, 16.907], [0.113, 4.912, 16.89], [7.087, 8.548, 20.546], [3.582, 5.826, 20.748], [3.85, 1.377, 17.918], [3.586, 0.58, 20.74], [5.333, 4.714, 21.038], [1.834, 3.339, 22.508], [6.338, 7.277, 15.345], [8.78, 4.488, 19.021], [6.864, 1.393, 17.846], [0.081, 7.301, 22.13], [8.965, 7.405, 18.137], [3.723, 8.194, 18.354], [8.831, 0.893, 22.554], [8.796, 9.841, 18.956], [7.085, 5.826, 20.747], [1.83, 4.712, 21.037], [3.584, 3.302, 20.551], [5.092, 6.502, 13.717], [3.904, 9.072, 14.944], [3.664, 1.416, 12.7], [7.03, 3.854, 12.34], [6.86, 1.357, 14.446], [5.921, 2.804, 13.5], [1.959, 1.349, 15.561], [3.241, 0.156, 10.282], [3.344, 5.272, 9.739], [5.661, 10.192, 14.9], [6.184, 8.088, 12.774], [5.489, 9.879, 12.824], [4.943, 4.867, 14.948], [7.086, 4.564, 16.797]]}, "run_times": ["melt and quench of 2 cells with the learned potential PET-MAD, 64 runs (158 atoms): 2,810 to 4,881 s each on 4 vCPUs (AMD EPYC, Intel Xeon).", "r²SCAN relaxation, 128 runs (158 atoms): 86 to 916 s each on 16 vCPUs (AMD EPYC, Intel Xeon).", "HSE06 single point, 4 runs (158 atoms): 367 to 1,049 s each on 16 vCPUs (AMD EPYC, Intel Xeon)."]}